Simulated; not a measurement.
{"formula": "BaBiBO4", "space_group": "P2_1/m", "property": "electric field gradients and quadrupole couplings", "method": {"name": "r²SCAN", "program": "dft", "known_error": "In our tests on 74 crystals, 83 quadrupole couplings of various elements lay typically 10% from the measured ones, and within 25% four times in five, though small ones can be far off."}, "notes": ["The gradients are for atoms at rest. Vzz is the tensor's principal value of largest size. A coupling is the size of eQVzz/h, for the isotope's tabulated quadrupole moment Q (Stone, IAEA, INDC(NDS)-0833, 2021, and for Bi arXiv:2503.19488). A site's number counts its element's sites in the structure's order. The gradients are calculated with harder PAW data than usual, which can change the gradients at elements other than Bi by about a tenth.", "Spin–orbit coupling is left out, which can move the gradients at and beside Bi. In our tests it moved some heavy elements' by next to nothing, and Bi's in Bi₂Se₃ by over half.", "The remaining notes are on the crystal's structure and ground state.", "With spin–orbit coupling a gap in r²SCAN is usually too narrow, so it needn't be nearer the real one than the gap without."], "caution": "Some of these results are doubtful; see the notes after them.", "structure": {"cell": {"a": 5.831, "b": 5.291, "c": 7.359, "beta": 112.97}, "sites": [["Ba", "2e", 0.2058, 0.25, 0.4595], ["Bi", "2e", 0.2712, 0.25, 1.0064], ["B", "2e", 0.7541, 0.25, 0.7962], ["O", "2e", 0.9109, 0.25, 0.0194], ["O", "2e", 0.921, 0.25, 0.6873], ["O", "4f", 0.4053, 0.522, 0.2509]], "relaxed_in": "r²SCAN", "starting_structure": "a calculated one from the Alexandria database"}, "values": {"sites": {"Ba": {"Vzz_1e21_V_per_m2": 6.81, "asymmetry": 0.45, "isotope": "137Ba", "quadrupole_coupling_size_MHz": 38.9, "highest_NQR_line_MHz": 20.1}, "Bi": {"Vzz_1e21_V_per_m2": -53.5, "asymmetry": 0.53, "Vzz_axis": "at 32° to its shortest bond (to O)", "isotope": "209Bi", "quadrupole_coupling_size_MHz": 546, "highest_NQR_line_MHz": 89.0}, "B": {"Vzz_1e21_V_per_m2": 0.5, "asymmetry": 0.32, "isotope": "11B", "quadrupole_coupling_size_MHz": 0.495, "highest_NQR_line_MHz": 0.252}, "O1": {"Vzz_1e21_V_per_m2": -6.85, "asymmetry": 0.69, "isotope": "17O", "quadrupole_coupling_size_MHz": 4.24, "highest_NQR_line_MHz": 1.18}, "O2": {"Vzz_1e21_V_per_m2": 4.81, "asymmetry": 0.66, "isotope": "17O", "quadrupole_coupling_size_MHz": 2.98, "highest_NQR_line_MHz": 0.834}, "O3": {"Vzz_1e21_V_per_m2": 5.86, "asymmetry": 0.94, "isotope": "17O", "quadrupole_coupling_size_MHz": 3.63, "highest_NQR_line_MHz": 0.97}}}, "ground_state": {"method": "r²SCAN", "program": "dft", "energy_above_hull_meV_per_atom": 79, "magnetic_order": "none"}, "notes_on_the_results": {"notes": ["By Löwdin's projections, Bi's p orbital along the axis of Vzz holds 0.69 electrons, and the two across it 0.51 each on average. These counts move charge from anions to cations, so they compare only between sites with like neighbours, and to about 0.03 electron. In our tests an imbalance of under 0.2 electron followed the gradient poorly.", "Where the asymmetry is near 1, Vzz's sign and axis say little.", "The remaining notes are on the crystal's structure and ground state.", "The crystal lies 79 meV per atom above another structure of this formula, one from the Materials Project in space group Pnma.", "Without spin–orbit coupling, a wide gap in r²SCAN of an oxide of Bi is typically within about 10% of the measured edge of absorption."]}, "run_times": {"this_property": ["r²SCAN single point with electric field gradients (14 atoms, 200 k-points, 800 eV cutoff): 67 s on 4 vCPUs (Intel Xeon).", "r²SCAN single point (14 atoms, 200 k-points): 47 s on 4 vCPUs (Intel Xeon).", "Together these used 7.6 vCPU-minutes."]}}